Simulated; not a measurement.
{"formula": "BaAgAs", "space_group": "P6_3/mmc", "property": "point defect", "of": {"defect": "Sr on Ag's site"}, "method": {"name": "HSE06 supercell at one k-point, with the atoms held where r²SCAN+rVV10 left them after a search in PBEsol, and corrected for its size", "program": "VASP 6.6.1, with our DFT code for the band gap and the permittivities, and pydefect 0.10.1 for the correction"}, "notes": ["Charges from +1 to −1 were calculated, in a supercell of 48 atoms whose images lie 12.0 Å apart. There, at one mean-value k-point, away from Γ, VASP relaxed eleven defect structures with PBEsol, and then, with r²SCAN+rVV10, the best at each charge that the defect held. A relaxation stops, often at its first step in the second functional, once it is predicted to gain under 4 meV more in the first or 8 meV in the second, and that gain is counted. One that runs out of steps may have up to 50 meV left. The size correction (after Kumagai and Oba) uses a static permittivity of 20 to 22 by axis, from our DFT code's perturbation theory with r²SCAN. That functional gives this crystal a direct gap of only 0.41 eV, so the permittivity is a rough one, from a coarse k-mesh that avoids the points of high symmetry.", "Only the nearest neighbours are listed, so longer bonds may be left out.", "A shallow level's depth isn't the hybrid's own, since the model takes its mass and permittivity from the study in r²SCAN."], "caution": "Some of these results are doubtful; see the notes after them.", "values": {"host_band_gap_eV": 0.69, "stable_charges": [1, 0], "transition_levels": [{"charges": "+1/0", "above_valence_band_eV": 0.69, "below_conduction_band_eV": 0.0, "kind": "shallow donor"}]}, "structure": {"cell": {"a": 4.607, "c": 8.91}, "sites": [["Ba", "2a", 0, 0, 0], ["Ag", "2c", "1/3", "2/3", 0.25], ["As", "2d", "1/3", "2/3", 0.75]], "relaxed_in": "r²SCAN+rVV10", "starting_structure": "a measured one from the Crystallography Open Database"}, "ground_state": {"method": "r²SCAN+rVV10", "program": "our DFT code", "energy_above_hull_meV_per_atom": 0, "magnetic_order": "none"}, "notes_on_the_results": {"notes": ["VASP then ran HSE06 on two of the defect's structures and on the perfect cell, with the atoms held. Those are the states that were stable in r²SCAN or might become so, and the hybrid hasn't tested any other charge. The valence-band top is the perfect cell's highest level, moved by r²SCAN's step from its k-point to the true top, and the gap of 0.7 eV is HSE06's by our DFT code.", "As the Fermi level rises through the gap, the defect's charge goes from +1 to 0. (+1/0) is shallow: no deeper state of its electron was found, and a hydrogen-like model with a calculated band mass of 0.081 free-electron masses binds it by under 0.01 eV. No negative state was found to be stable in the gap.", "Counting from the valence-band top, the study from r²SCAN+rVV10's energies, in the same gap, has (+1/0) shallow, under 0.01 eV from the conduction-band bottom by a hydrogen-like model.", "At a charge of +1, it has 4 As at 2.90 to 3.25 Å and 3 Ba at 3.32 Å, where Ag had 3 As at 2.66 Å and 3 Ba at 3.47 Å, and lies 0.9 Å off the site.", "In HSE06 some of the charge is in a band at a charge of 0, so that state is left out.", "At a charge of −1 the extra electrons spread widely from each of the search's usual starting structures that settled in PBEsol, whose conduction band lies too low. So four distorted starting structures were relaxed again at a k-point where that band lies 0.17 eV higher. None gave a settled structure with those electrons localised in the gap. A DX centre isn't ruled out.", "These further numbers aren't settled. A state at a charge of 0 isn't counted, since some of the charge is in a band. If it is counted, then by HSE06's own states, at +1 and 0, (+1/0) lies 0.09 eV inside the conduction band. The energy of so spread an electron depends on the cell. At its one k-point, the perfect crystal's lowest empty level lies 0.39 eV above the conduction-band bottom, and the electron gains up to 0.10 eV by exchange with itself.", "The remaining notes are on the crystal's structure and ground state.", "In r²SCAN+rVV10, a gap as narrow as this crystal's is often half the real one, or less."], "on_the_method": {"known_error": "Twenty donors' levels were 0.13 eV from measured ones on average, but the eight deeper than 0.1 eV were 0.3 off and the worst 1.2."}}, "run_times": {"this_property": ["Our DFT code, r²SCAN single point, 2 runs (6 atoms): 6 s (75 k-points) and 8 s (320 k-points) on 4 vCPUs (AMD EPYC).", "Our DFT code, r²SCAN single point with band energies, 2 runs (6 atoms, 196 k-points): 8 s (bands at 3 k-points) and 19 s (bands at 76 k-points) on 4 vCPUs (AMD EPYC).", "Our DFT code, HSE06 single point (6 atoms, 108 k-points): 23 s on 16 vCPUs (Intel Xeon).", "Our DFT code, r²SCAN single point with band energies (6 atoms, 196 k-points, bands at 4 k-points): 10 s on 4 vCPUs (Intel Xeon).", "Our DFT code, r²SCAN DFPT permittivity and Born charges with their ground state (6 atoms, 75 k-points): 5.0 min on 4 vCPUs (Intel Xeon).", "Our DFT code, r²SCAN DFPT Γ-point phonons with their ground state (6 atoms, 75 k-points): 16 min on 4 vCPUs (Intel Xeon).", "pydefect, finite-size charge corrections, 10 runs: 2 to 3 s each on 4 vCPUs, summing to 22 s.", "Its runs, timed or not, include those on the perfect crystal, and the semilocal search for the defect's structures."]}}